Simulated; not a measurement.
{"formula": "MnNb(PO4)2", "space_group": "P2_1/m", "property": "relaxed structure and formation energy", "method": {"name": "r²SCAN+U (U = 1.7 eV on Mn)", "program": "dft", "known_error": "On oxides and halides with a U in our tests, it missed measured formation enthalpies by 0.03 eV per atom and volumes by 1% on average. Its competing phases and elements may have used any of our builds. Put on one zero, their energies agreed within 0.13 meV per atom in nine of ten, but about one magnetic run in fifty ended in another state."}, "notes": ["DFT took every step of the relaxation. No distortion of lower symmetry was looked for, except any that an order of spins or orbitals brings, so the crystal may be unstable against one.", "The hull is built from a list of measured and predicted phases of these elements, in the same method. Most of those were relaxed by a learned potential and then loosely by DFT, which in a few left the potential's cell as it was.", "The energies of the metals with a U, and of O₂, F₂ and Cl₂, each have a shift that is fitted to measured formation enthalpies.", "A label such as P1 counts that element's sites, in the structure's order.", "The formation energy is relative to Mn's fitted energy, bcc Nb, black P (measured enthalpies usually start from red P or else from white P, which lies higher) and O₂'s fitted energy.", "r²SCAN+U can choose the wrong magnetic order, or give one to a crystal that really has none."], "caution": "Some of these results are doubtful; see the notes after them.", "structure": {"cell": {"a": 4.927, "b": 6.048, "c": 10.001, "beta": 92.26}, "sites": [["Mn", "2e", 0.0801, 0.25, 0.2187], ["Nb", "2e", 0.4176, 0.25, 0.7151], ["P", "2e", 0.6043, 0.25, 0.4144], ["P", "2e", 0.8593, 0.25, 0.9041], ["O", "2e", 0.1587, 0.25, 0.8682], ["O", "2e", 0.3008, 0.25, 0.3964], ["O", "2e", 0.6923, 0.25, 0.5628], ["O", "2e", 0.8318, 0.25, 0.0524], ["O", "4f", 0.2943, 0.5544, 0.1691], ["O", "4f", 0.2652, 0.5471, 0.6576]], "relaxed_in": "r²SCAN+U (U = 1.7 eV on Mn)", "before_relaxation": {"source": "a calculated one from the Materials Project", "space_group": "P2_1/m", "cell": {"a": 5.059, "b": 6.14, "c": 10.198, "beta": 92.52}, "sites": [["Mn", "2e", 0.0588, 0.25, 0.2221], ["Nb", "2e", 0.4366, 0.25, 0.7162], ["P", "2e", 0.5882, 0.25, 0.411], ["P", "2e", 0.881, 0.25, 0.8989], ["O", "2e", 0.1756, 0.25, 0.865], ["O", "2e", 0.2902, 0.25, 0.395], ["O", "2e", 0.6842, 0.25, 0.5569], ["O", "2e", 0.8491, 0.25, 0.0449], ["O", "4f", 0.2697, 0.5559, 0.1748], ["O", "4f", 0.2837, 0.5488, 0.6613]]}}, "values": {"formation_energy_eV_per_atom": -2.529, "energy_above_hull_meV_per_atom": 86, "band_gap_eV": 0.7, "gap_is_direct": true, "least_direct_gap_eV": 0.7, "density_g_per_cm3": 3.77, "volume_Å3_per_atom": 12.41, "magnetic_order": "ferrimagnetic", "kind_of_order_is_decided_in_this_method": false, "net_moment_μB_per_formula_unit": 4.0, "dimensions_of_bonding": 3, "is_polar": false, "nearest_neighbours_Å": {"P–O": 1.49, "Nb–O": 2.02, "Mn–O": 2.03}, "neighbours": {"Mn": "6 O (4 at 2.03 to 2.19 and 2 at 2.47 Å) [MnO₆ octahedron, uneven bonds, angles 60 to 115°]", "Nb": "6 O at 2.02 to 2.15 Å [NbO₆ octahedron, angles 67 to 125°]", "P1 and P2": "4 O at 1.49 to 1.57 Å", "O1 and O3": "1 P at 1.53 Å and 1 Nb at 2.03 to 2.08 Å (P–O–Nb 123 to 145°)", "O2 and O4": "1 P at 1.49 to 1.50 Å and 1 Mn at 2.03 to 2.05 Å (P–O–Mn 127 to 138°)", "O5": "1 P at 1.57 Å, 1 Nb at 2.15 Å and 1 Mn at 2.19 Å", "O6": "1 P at 1.57 Å, 1 Nb at 2.02 Å (P–O–Nb 132°) and 1 Mn at 2.47 Å"}, "shortest_distances_of_other_pairs_Å": {"Mn–Nb": 3.95}, "lowest_mixture_of_other_formulas": [{"formula": "NbO(PO4)", "space_group": "P2_1/c", "share_of_atoms": 0.525, "formation_energy_eV_per_atom": -2.8, "structure_is_from": "the Materials Project"}, {"formula": "Mn2P2O7", "space_group": "C2/m", "share_of_atoms": 0.458, "formation_energy_eV_per_atom": -2.459}, {"formula": "NbP", "space_group": "I4_1md", "share_of_atoms": 0.017, "formation_energy_eV_per_atom": -1.107, "structure_is_from": "the Materials Project"}], "energy_above_that_mixture_meV_per_atom": 86}, "notes_on_the_results": {"notes": ["Through its 6 O, Mn shares an edge with 1 P, and corners with 4 Nb and 4 P. Through its 6 O, Nb shares an edge with 1 P, and corners with 4 Mn and 4 P. Through its 4 O, P1 shares an edge with 1 Mn, and corners with 1 Mn and 3 Nb. Through its 4 O, P2 shares an edge with 1 Nb, and corners with 3 Mn and 1 Nb.", "Started from a learned potential's guess instead, DFT ends with 4 of the 24 atoms over 0.15 Å from the places that are given, by up to 0.24 Å for Nb, in a cell that is strained by up to 5%, and with other spins. That is 107 meV higher for all 24 atoms together.", "No other structure of this formula was found to lie lower.", "The magnetic order is undecided, since the lowest states are too close to rank with confidence.", "Occupations of the d shells' natural orbitals, out of 1 for each spin, with U = 1.7 eV on Mn: Mn, majority 1.00 × 3, 0.99, 0.98 and minority 0.10, 0.05, 0.03 × 2, 0.02.", "The band gap is direct, at a point near k = (0.5, 0.25, 0). Both edges of the gap belong to the minority spin. Here k is in the reciprocal axes of the conventional cell.", "The crystal has moments on Nb, which has no U, and in our tests on such compounds the gap in r²SCAN+U was typically a third of HSE06's."]}, "run_times": {"relaxation_and_ground_state": ["The learned potential PET-OMat, first guess at the structure, which DFT may not use (24 atoms): 18 s on 4 vCPUs (Intel Xeon).", "r²SCAN+U single point, 47 runs (spin-polarised): from 8 s (24 atoms, 36 k-points) to 30 s (24 atoms, 120 k-points) on 16 vCPUs (AMD EPYC), summing to 14 min.", "r²SCAN+U search for the lowest filling of the orbitals (24 atoms, 8 k-points, spin-polarised, light settings): 3.2 min on 4 vCPUs (AMD EPYC).", "r²SCAN+U relaxation, 6 runs (spin-polarised): from 16 s (24 atoms, 72 k-points, 3 steps) to 52 s (24 atoms, 72 k-points, 8 steps) on 16 vCPUs (AMD EPYC), summing to 3.3 min.", "r²SCAN+U single point with band energies, 3 runs (24 atoms, 120 k-points, spin-polarised): from 21 s (bands at 25 k-points) to 41 s (bands at 9 k-points) on 16 vCPUs, summing to 1.7 min.", "Together these used 5.3 vCPU-hours."]}}